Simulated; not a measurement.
{"formula": "Co3CrO8", "space_group": "Cc", "property": "band gap and magnetic moments under pressure", "method": {"name": "r²SCAN+U (U = 2.3 eV on Co and 1 eV on Cr), from cells of slightly less and more volume with the shape and atoms relaxed, at 0 K", "program": "dft", "known_error": "In our tests of r²SCAN on nine mostly stiff crystals without moments, the gap's dE/d ln V was on average 1.0 eV from the measured one and its dE/dP 7 meV per GPa, though a soft crystal's error per GPa can be many times that, and those tests say nothing of a magnet's slopes."}, "notes": ["The remaining notes are on the crystal's structure and ground state.", "In our tests on oxides, the gap in r²SCAN with a U missed measured ones by 0.5 eV on average, and was about as often too wide as too narrow.", "r²SCAN+U can choose the wrong magnetic order, or give one to a crystal that really has none.", "With a U, an order of the d orbitals can distort a crystal far more than it really does."], "caution": "Some of these results are doubtful; see the notes after them.", "values": {"gap_slope_with_pressure_meV_per_GPa": -3.2, "gap_slope_with_log_volume_eV": 0.5, "least_direct_gap_slope_with_log_volume_eV": 0.22, "log_moment_slope_with_log_volume": 0.92, "hydrostatic_bulk_modulus_GPa": 159}, "structure": {"cell": {"a": 5.56, "b": 9.651, "c": 8.616, "beta": 90.52}, "sites": [["Co", "4a", 0, 0.0836, 0], ["Co", "4a", 0.0043, 0.4157, 0.4972], ["Co", "4a", 0.2508, 0.1678, 0.4997], ["Cr", "4a", 0.2507, 0.3322, 0.2197], ["O", "4a", 0.0013, 0.4145, 0.1078], ["O", "4a", 0.0037, 0.0831, 0.6066], ["O", "4a", 0.0286, 0.2579, 0.3731], ["O", "4a", 0.2479, 0.3348, 0.6092], ["O", "4a", 0.2491, 0.1664, 0.1087], ["O", "4a", 0.2528, 0.4806, 0.3727], ["O", "4a", 0.2536, 0.0012, 0.8907], ["O", "4a", 0.4713, 0.2597, 0.3764]], "relaxed_in": "r²SCAN+U (U = 2.3 eV on Co and 1 eV on Cr)", "starting_structure": "a calculated one from the Materials Project"}, "ground_state": {"method": "r²SCAN+U", "program": "dft", "energy_above_hull_meV_per_atom": 200, "band_gap_eV": 0.4, "magnetic_order": "antiferromagnetic", "kind_of_order_is_decided_in_this_method": false}, "notes_on_the_results": {"notes": ["With 2% less and more volume (steps of 0.02 in ln V), and the shape and atoms relaxed, in the same magnetic order, the pressure changes by +3.31 and −3.05 GPa, which is a bulk modulus of 159 GPa. Each 1% of volume changes a by 0.27%, b by 0.27% and c by 0.46%, and the angles too.", "The r²SCAN+U gap changes by −12 meV when squeezed and by +8 meV when stretched, so dE/d ln V is 0.50 eV and dE/dP is −3.2 meV per GPa.", "The least direct gap changes by −7 meV when squeezed and by +2 meV when stretched, so its dE/d ln V is 0.22 eV and its dE/dP is −1.4 meV per GPa. The two sides differ, so that slope is rough.", "The integral of the spin density's size, which is 0.51 μB per atom, changes by −1.77% when squeezed and by +1.89% when stretched, so d ln m/d ln V is 0.92.", "A slope of under 1 eV in the volume is within the method's error, so even its sign is unsure.", "The remaining notes are on the crystal's structure and ground state.", "The crystal's relaxation began in space group P6_3mc with 24 atoms in the primitive cell, and didn't keep that symmetry.", "The magnetic order is undecided, since the lowest states are too close to rank with confidence.", "The magnetic order is in doubt, since the runs that ranked the orders may have filled the orbitals differently."]}, "run_times": {"this_property": ["r²SCAN+U relaxation in a fixed cell, 7 runs (24 atoms, 180 k-points, spin-polarised): from 1.7 min (1 step) to 6.3 min (7 steps) on 16 vCPUs (AMD EPYC), summing to 28 min.", "r²SCAN+U single point with band energies, 3 runs (24 atoms, 180 k-points, bands at 102 k-points, spin-polarised): 84 s to 1.9 min each on 16 vCPUs (AMD EPYC), summing to 5.0 min.", "Together these used 8.7 vCPU-hours."]}}